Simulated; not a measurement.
{"formula": "Gd2ICl5", "space_group": "Pm", "property": "Mössbauer parameters", "of": {"nucleus": "155Gd"}, "method": {"name": "r²SCAN+rVV10", "program": "dft", "known_error": "In our tests its isomer shifts missed 17 measured ones by 0.02 mm/s on average, of a range of 0.7."}, "notes": ["The parameters are for atoms at rest. Velocities are for the γ ray of 86.5 keV. The coupling is eQVzz, for the ground level's tabulated quadrupole moment Q of +1270 mb (Stone, IAEA, INDC(NDS)-0833, 2021). A site's number counts its element's sites in the structure's order.", "The isomer shift is against a source in SmPd₃, from the density at the nucleus by a straight line that is fitted to the measured shifts of 17 sites. Thirteen of those sites are in closely related silicides, and none is in an oxide. In our tests on three metals, Vzz was 0.4 to 1.6 times the measured one.", "Spin–orbit coupling is left out, which can move the gradients at and beside Gd and I. In our tests it moved some heavy elements' by next to nothing, and Bi's in Bi₂Se₃ by over half.", "The gradients are those of the magnetic state, whose order, uneven filling of the orbitals or slight distortion can give a site a gradient or an asymmetry that the structure's symmetry forbids.", "The remaining notes are on the crystal's structure and ground state.", "The gap of a halide in r²SCAN+rVV10 is typically 25 to 35% too narrow, by our tests.", "With spin–orbit coupling a gap in r²SCAN+rVV10 is usually too narrow, so it needn't be nearer the real one than the gap without.", "r²SCAN+rVV10 can choose the wrong magnetic order, or give one to a crystal that really has none."], "caution": "The crystal's structure or ground state is in some doubt; see the notes after the results.", "values": {"sites": {"Gd1": {"isomer_shift_mm_per_s": 0.63, "quadrupole_coupling_mm_per_s": -5.21, "Vzz_1e21_V_per_m2": -11.8, "asymmetry": 0.48, "Vzz_axis": "along b"}, "Gd2": {"isomer_shift_mm_per_s": 0.62, "quadrupole_coupling_mm_per_s": 3.55, "Vzz_1e21_V_per_m2": 8.07, "asymmetry": 0.62, "Vzz_axis": "at 47° to its shortest bond (to Cl)"}}, "mean_isomer_shift_mm_per_s": 0.63}, "structure": {"cell": {"a": 7.42, "b": 4.001, "c": 7.808, "beta": 112.18}, "sites": [["Gd", "1a", 0, 0, 0], ["Gd", "1b", 0.389, 0.5, 0.7042], ["I", "1a", 0.4316, 0, 0.4142], ["Cl", "1a", 0.1116, 0, 0.652], ["Cl", "1a", 0.5914, 0, 0.949], ["Cl", "1b", 0.2686, 0.5, 0.0112], ["Cl", "1b", 0.7978, 0.5, 0.7491], ["Cl", "1b", 0.9589, 0.5, 0.2231]], "relaxed_in": "r²SCAN+rVV10", "starting_structure": "a calculated one, made by putting other elements into a structure from the Materials Project or the Crystallography Open Database and relaxing it with the learned potential PET-OMat"}, "ground_state": {"method": "r²SCAN+rVV10", "program": "dft", "energy_above_hull_meV_per_atom": 23, "magnetic_order": "ferromagnetic", "kind_of_order_is_decided_in_this_method": false}, "notes_on_the_results": {"notes": ["No hyperfine field is given, since in our tests at Eu and Gd its contact part was 3 to 8 times the whole measured field.", "The remaining notes are on the crystal's structure and ground state.", "The crystal's relaxation moved far from the starting structure.", "The crystal's strongest bonds, judged by their lengths, formed layers before its relaxation, and now form a three-dimensional network.", "The magnetic order is undecided, since the lowest states are too close to rank with confidence."]}, "run_times": {"this_property": ["r²SCAN+rVV10 single point with electric field gradients (8 atoms, 288 k-points, spin-polarised): 2.1 min on 16 vCPUs (Intel Xeon)."]}}